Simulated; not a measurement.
{"formula": "Sm2O2Se", "space_group": "P-3m1", "property": "phonon spectrum", "method": {"name": "harmonic phonons by finite displacements in r²SCAN", "program": "Our DFT code for the forces and phonopy 4.13 for the interpolation, with our own scripts for the force constants and sums", "known_error": "In our tests of r²SCAN on insulators without moments, the highest optical frequency at Γ, without any longitudinal shift, was typically 1.3% from the measured one (91 crystals) and the entropy at 298 K 1.2% (62), with nine in ten within about 6 and 4%, but one soft polar mode was 30% too low."}, "notes": ["The force constants are from frozen waves at 8 distinct wavevectors, on a superlattice that is at least 13 Å across.", "The LO–TO splitting is from Born charges and ε∞ found by perturbation theory in our DFT code with r²SCAN.", "The optical frequencies at Γ are without the shift of the longitudinal modes.", "The sums over the modes are given whether or not the crystal survives to each temperature, and leave out anharmonicity and thermal expansion.", "The sums also lack the part of the 4f electrons that are held in the core.", "An instability between the calculated wavevectors could be missed, as could a weak one to a uniform strain.", "The Debye temperature is that of a Debye spectrum with the same mean frequency, and can lie far from the usual one, which rests on the sound waves.", "The dispersion's lines are in the reciprocal axes of the conventional cell, and run from Γ up to the wave that doubles the primitive cell. A point with * is interpolated, which is least sure for the lowest branches, and can make a real mode imaginary. At ζ = 0 the longitudinal modes have their shift for that direction.", "Our tests of these vibrations against measurement had no crystal with a partly filled 4f shell in the core.", "The remaining notes are on the crystal's structure and ground state.", "Sm is calculated as trivalent, with its 4f electrons held in the core, so their moment and levels are left out. Its PAW file is pslibrary's, regenerated with an added f projector that was set by agreement with VASP.", "Sm's empty 4f level may really lie below the conduction band, and narrow the gap.", "The gap in r²SCAN is usually too narrow, unless a real 4f level lies inside it."], "caution": "The crystal's structure or ground state is in some doubt; see the notes after the results.", "values": {"has_imaginary_modes": false, "highest_frequency_cm-1": 545, "optical_frequencies_at_gamma_cm-1": [106, 106, 135, 135, 173, 199, 341, 341, 406, 406, 415, 442], "highest_longitudinal_frequency_at_gamma_cm-1": 545, "frequencies_at_zone_boundary_cm-1": {"A": [62, 62, 80, 80, 104, 136, 139, 139, 236, 348, 348, 400, 400, 441, 545], "L": [86, 95, 127, 128, 139, 154, 164, 183, 207, 302, 343, 355, 410, 477, 493], "M": [94, 112, 118, 119, 148, 156, 162, 187, 189, 302, 346, 351, 409, 464, 506]}, "dispersion_cm-1": {"(ζ, 0, 0)": {"ζ = 0": [0, 0, 0, 106, 106, 135, 153, 173, 199, 341, 406, 406, 415, 442, 480], "ζ = 1/8*": [33, 37, 61, 108, 119, 136, 155, 170, 194, 338, 379, 405, 427, 440, 487], "ζ = 1/4": [61, 71, 112, 115, 140, 141, 156, 166, 185, 322, 354, 400, 408, 459, 494], "ζ = 3/8*": [84, 98, 113, 134, 146, 152, 157, 178, 184, 306, 342, 372, 410, 465, 501], "ζ = 1/2": [94, 112, 118, 119, 148, 156, 162, 187, 189, 302, 346, 351, 409, 464, 506]}, "(ζ, ζ, 0)": {"ζ = 0": [0, 0, 0, 106, 106, 135, 153, 173, 199, 341, 406, 406, 415, 442, 480], "ζ = 1/6*": [73, 81, 118, 126, 136, 152, 154, 165, 183, 321, 348, 384, 414, 469, 489], "ζ = 1/4": [99, 110, 118, 144, 155, 157, 158, 176, 181, 299, 337, 355, 421, 483, 483], "ζ = 1/3*": [111, 111, 122, 153, 153, 160, 167, 179, 179, 290, 339, 339, 428, 483, 483], "ζ = 1/2": [94, 112, 118, 119, 148, 156, 162, 187, 189, 302, 346, 351, 409, 464, 506]}, "(0, 0, ζ)": {"ζ = 0": [0, 0, 0, 106, 106, 135, 135, 199, 215, 341, 341, 406, 406, 442, 545], "ζ = 1/8*": [19, 19, 31, 104, 104, 135, 135, 189, 222, 342, 342, 405, 405, 442, 545], "ζ = 1/4*": [37, 37, 60, 96, 96, 137, 137, 170, 230, 344, 344, 403, 403, 441, 545], "ζ = 3/8*": [53, 53, 87, 87, 88, 138, 138, 150, 235, 347, 347, 401, 401, 441, 545], "ζ = 1/2": [62, 62, 80, 80, 104, 136, 139, 139, 236, 348, 348, 400, 400, 441, 545]}}, "density_of_states": {"bin_width_cm-1": 40, "percent_of_modes": [0, 4, 17, 22, 16, 1, 0, 5, 10, 5, 7, 6, 7, 0]}, "mean_frequency_cm-1": 242, "mean_frequency_by_element_cm-1": {"Sm": 139, "O": 391, "Se": 148}, "debye_temperature_of_the_mean_frequency_K": 464, "widest_gap_cm-1": 52, "branch_groups": [{"branches": 9, "range_cm-1": [0, 236], "kinetic_energy_percent": {"Sm": 65, "Se": 33}}, {"branches": 6, "range_cm-1": [288, 545], "kinetic_energy_percent": {"O": 96}}], "zero_point_energy_meV_per_atom": 45.0, "vibrational_free_energy_meV_per_atom": {"50 K": 45, "100 K": 42, "200 K": 28, "298 K": 4, "600 K": -109, "1000 K": -317}, "vibrational_entropy_J_per_K_mol_atoms": {"50 K": 2.2, "100 K": 8.2, "200 K": 19.1, "298 K": 27.3, "600 K": 43.4, "1000 K": 55.9}, "isochoric_heat_capacity_J_per_K_mol_atoms": {"50 K": 5.3, "100 K": 12.1, "200 K": 19.0, "298 K": 21.8, "600 K": 24.1, "1000 K": 24.6}, "isochoric_specific_heat_at_298_K_J_per_g_K": 0.264, "mean_on_site_force_constant_N_per_m": {"Sm": 203, "O": 151, "Se": 109}, "rms_displacement_along_one_axis_at_298_K_Å": {"Sm": 0.065, "O": 0.077, "Se": 0.075}, "rms_displacement_along_one_axis_at_0_K_Å": {"Sm": 0.031, "O": 0.055, "Se": 0.039}, "rms_displacement_by_axis_at_298_K_Å": {"Sm": {"c": 0.065, "perpendicular to c": 0.065}, "O": {"c": 0.075, "perpendicular to c": 0.078}, "Se": {"c": 0.07, "perpendicular to c": 0.077}}}, "structure": {"cell": {"a": 3.935, "c": 6.943}, "sites": [["Sm", "2d", "1/3", "2/3", 0.2895], ["O", "2d", "1/3", "2/3", 0.6254], ["Se", "1a", 0, 0, 0]], "relaxed_in": "r²SCAN", "starting_structure": "a measured one from the Crystallography Open Database"}, "ground_state": {"method": "r²SCAN", "program": "our DFT code", "energy_above_hull_meV_per_atom": 0, "magnetic_order_without_4f_moments": "none"}, "notes_on_the_results": {"notes": ["The zone's boundary is listed only where a wave doubles the cell. The softest mode there has 92% of its kinetic energy on Sm, and moves the atoms mostly perpendicular to c. Sm moves furthest.", "The remaining notes are on the crystal's structure and ground state.", "Learned potentials relaxed some other structures of this formula and put them higher, and DFT didn't calculate them, so one may still be lower."]}, "run_times": {"this_property": ["Our DFT code, r²SCAN single point, 22 runs: from 11 s (5 atoms, 288 k-points) to 69 s (10 atoms, 144 k-points) on 4 vCPUs (AMD EPYC), summing to 15 min.", "Our DFT code, r²SCAN single point, 19 runs (20 atoms, 72 k-points): 20 to 42 s each on 16 vCPUs (AMD EPYC), summing to 9.0 min.", "Our DFT code, r²SCAN DFPT permittivity and Born charges with their ground state (5 atoms, 144 k-points, 144-point k-mesh for the field's response in a reduced basis, 400-point k-mesh for the sum of the electric susceptibility): 69 s on 4 vCPUs (AMD EPYC).", "phonopy, phonon spectrum and thermal properties from given force constants (5 atoms): 2 s on 4 vCPUs (AMD EPYC).", "phonopy, phonon density of states from given force constants (5 atoms): 2 s on 4 vCPUs (AMD EPYC).", "phonopy, phonon dispersion from given force constants (5 atoms): 2 s on 4 vCPUs (AMD EPYC).", "Together these used 3.5 vCPU-hours."]}}